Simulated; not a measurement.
{"formula": "RbBa2Mn2F11", "space_group": "I4/mmm", "property": "magnetic ground state among collinear orders", "method": {"name": "r²SCAN+U (U = 1.7 eV on Mn)", "program": "dft", "known_error": "On oxides and halides with a U in our tests, it told rightly whether a magnet has a net moment or is an antiferromagnet in 158 of 184, missed measured ordered moments by 0.3 μB on average, and gave an order to 10 of 11 that really have none. Its competing phases and elements may have used any of our builds. Put on one zero, their energies agreed within 0.13 meV per atom in nine of ten, but about one magnetic run in fifty ended in another state."}, "notes": ["The moments are spins alone, and a site's is that within a sphere whose radius is about 0.4 of its atom's shortest bond.", "A label such as F2 counts that element's sites, in the structure's order.", "In our tests on five chlorides and bromides, the gap in r²SCAN with a U was up to 1.5 eV too narrow. We have tested no fluoride, whose gap may be several eV too narrow."], "caution": "Some of these results are doubtful; see the notes after them.", "values": {"magnetic_order": "antiferromagnetic", "kind_of_order_is_decided_in_this_method": true, "net_moment_μB_per_formula_unit": 0.0, "site_moments_μB": {"Mn": [3.29, -3.29], "F2": [0.05, -0.05]}, "list_of_orders": [{"order": "the ground state's order (spins opposed in all of the Mn–Mn pairs at 3.99 Å, none at 5.72 Å and none at 5.88 Å)", "energy_meV_per_magnetic_atom": -29}, {"order": "spins opposed in all of the Mn–Mn pairs at 3.99 Å, all at 5.72 Å and half at 5.88 Å", "energy_meV_per_magnetic_atom": -28}, {"order": "spins opposed in all of the Mn–Mn pairs at 3.99 Å, half at 5.72 Å and half at 5.88 Å", "energy_meV_per_magnetic_atom": -28}, {"order": "spins opposed in all of the Mn–Mn pairs at 3.99 Å, none at 5.72 Å and all at 5.88 Å", "energy_meV_per_magnetic_atom": -28}, {"order": "parallel spins", "energy_meV_per_magnetic_atom": 0}]}, "structure": {"cell": {"a": 5.722, "c": 16.478}, "sites": [["Rb", "2a", 0, 0, 0], ["Ba", "4d", 0, 0.5, 0.25], ["Mn", "4e", 0, 0, 0.3795], ["F", "2b", 0, 0, 0.5], ["F", "4e", 0, 0, 0.2495], ["F", "16m", 0.2298, 0.2298, 0.3683]], "relaxed_in": "r²SCAN+U (U = 1.7 eV on Mn)", "starting_structure": "a calculated one, made by putting other elements into a structure from the Materials Project or the Crystallography Open Database and relaxing it with the learned potential PET-OMat"}, "ground_state": {"method": "r²SCAN+U", "program": "dft", "energy_above_hull_meV_per_atom": 17}, "notes_on_the_results": {"notes": ["By their coarse meshes of k-points, the list's energies can be several meV off.", "Spins are opposed in all of the Mn–Mn pairs at 3.97 Å and in none at 5.72 Å. The spins form (001) layers 4.0 to 4.3 Å apart, two up and two down. The pairs that F bridges at over 140° are Mn–F–Mn at 3.97 Å (180°), all opposed.", "This is the lowest state found from eight collinear starts. The list's distances and energies, per Mn, are from rougher runs with fewer k-points, on the structure relaxed from parallel spins. With the two compared states relaxed and with the full k-points, this state lies 29 meV per Mn below parallel spins. The list leaves out further states, from +0.3 up.", "The electrons with a U may settle in several states, and this is the lowest that a search found in this cell."]}}